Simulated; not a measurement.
{"series": "Al0.75Sc0.25N with n La on cation sites, in a cell of 48 formula units, as a film at +2% strain", "what_changes": "the number n", "about": "These values are gathered from the members' own records, and the series may have further members that aren't given here. A pair of members is compared in the methods that have both. The methods disagree on it if two put it in opposite orders, each by more than any stated margin, and it's otherwise too close to tell if one is within that margin. Signs are counted likewise. A percentage is null where the mean size is within the margin. Agreement between methods doesn't show that they're right.", "quantities": [{"quantity": "the wurtzite phase's gap, in eV", "methods_and_checks": ["DFT, from structures that the learned potential PET-MAD proposed. Each semilocal functional has its own relaxations, and any other method is a single point on those of r²SCAN+rVV10. A film is a bulk cell, strained from its own composition's stress-free wurtzite phase. The gap counts a defect's level. The nearest checks against measurements follow. The HSE06 gap, against AlScN, AlBN, AlYN and ZnMgO films: 12% off on 13 values (mark 10%); the changes are 39% off; 7 of 8 go the right way. This missed our marks."], "members": [{"member": "n = 0 (Al36Sc12N48)", "r²SCAN+rVV10": 3.48, "r²SCAN": 3.53, "PBEsol": 2.97, "LDA": 2.91, "HSE06": 4.36}, {"member": "n = 4 (Al32Sc12La4N48)", "r²SCAN+rVV10": 2.82, "r²SCAN": 2.86, "PBEsol": 2.43, "LDA": 2.38, "HSE06": 3.65}, {"member": "n = 8 (Al28Sc12La8N48)", "r²SCAN+rVV10": 2.51, "r²SCAN": 2.54, "PBEsol": 2.09, "LDA": 2.12, "HSE06": 3.28}], "agreement": {"margin": 0.03, "all methods": {"on_each_member's_sign": {"agree": 3, "disagree": 0}, "on_each_pair's_order": {"agree": 3, "disagree": 0}}, "r²SCAN against r²SCAN+rVV10": {"on_each_member's_sign": {"agree": 3, "disagree": 0}, "on_each_pair's_order": {"agree": 3, "disagree": 0}, "mean_difference": 0.04, "mean_absolute_difference_as_percent_of_the_mean_size": 1.4, "mean_absolute_difference_in_changes_between_members_as_percent_of_their_mean_size": 2.1}, "PBEsol against r²SCAN+rVV10": {"on_each_member's_sign": {"agree": 3, "disagree": 0}, "on_each_pair's_order": {"agree": 3, "disagree": 0}, "mean_difference": -0.44, "mean_absolute_difference_as_percent_of_the_mean_size": 15.0, "mean_absolute_difference_in_changes_between_members_as_percent_of_their_mean_size": 12.4}, "LDA against r²SCAN+rVV10": {"on_each_member's_sign": {"agree": 3, "disagree": 0}, "on_each_pair's_order": {"agree": 3, "disagree": 0}, "mean_difference": -0.467, "mean_absolute_difference_as_percent_of_the_mean_size": 15.9, "mean_absolute_difference_in_changes_between_members_as_percent_of_their_mean_size": 18.6}, "HSE06 against r²SCAN+rVV10": {"on_each_member's_sign": {"agree": 3, "disagree": 0}, "on_each_pair's_order": {"agree": 3, "disagree": 0}, "mean_difference": 0.827, "mean_absolute_difference_as_percent_of_the_mean_size": 28.1, "mean_absolute_difference_in_changes_between_members_as_percent_of_their_mean_size": 11.3}}}, {"quantity": "the barrier to uniform reversal by the layered hexagonal structure, in meV per formula unit", "methods_and_checks": ["DFT, from structures that the learned potential PET-MAD proposed. Each semilocal functional has its own relaxations, and any other method is a single point on those of r²SCAN+rVV10. A film is a bulk cell, strained from its own composition's stress-free wurtzite phase. A barrier is its top over the starting state, so it leaves out the larger climb from any lower structure on the way. Barriers have no measured values. The nearest checks against measurements follow, for r²SCAN+rVV10. The steepest slope of a uniform reversal's energy against its polarisation, in stress-free cells, against alloy films' coercive fields: 4.0 times as large on 9 values (mark 50%). This missed our marks. In clamped AlScN it's 6 times. Films switch by nuclei and moving walls. That slope's relative changes, against those of coercive fields: the changes are 39% off; 12 of 14 go the right way. This met our marks."], "members": [{"member": "n = 0 (Al36Sc12N48)", "r²SCAN+rVV10": 155.3, "r²SCAN": 165.6, "PBEsol": 118.8, "LDA": 111.6, "HSE06": 154.7}, {"member": "n = 4 (Al32Sc12La4N48)", "r²SCAN+rVV10": 227.4, "r²SCAN": 233.8, "PBEsol": 183.8, "LDA": 185.0, "HSE06": 223.8}, {"member": "n = 8 (Al28Sc12La8N48)", "r²SCAN+rVV10": 221.7, "r²SCAN": 225.0, "PBEsol": 184.5, "LDA": 183.8, "HSE06": 221.1}], "agreement": {"margin": 2.0, "all methods": {"on_each_member's_sign": {"agree": 3, "disagree": 0}, "on_each_pair's_order": {"agree": 2, "disagree": 0, "too_close_to_tell": 1}}, "r²SCAN against r²SCAN+rVV10": {"on_each_member's_sign": {"agree": 3, "disagree": 0}, "on_each_pair's_order": {"agree": 3, "disagree": 0}, "mean_difference": 6.67, "mean_absolute_difference_as_percent_of_the_mean_size": 3.3, "mean_absolute_difference_in_changes_between_members_as_percent_of_their_mean_size": 9.7}, "PBEsol against r²SCAN+rVV10": {"on_each_member's_sign": {"agree": 3, "disagree": 0}, "on_each_pair's_order": {"agree": 2, "disagree": 0, "too_close_to_tell": 1}, "mean_difference": -39.1, "mean_absolute_difference_as_percent_of_the_mean_size": 19.4, "mean_absolute_difference_in_changes_between_members_as_percent_of_their_mean_size": 9.8}, "LDA against r²SCAN+rVV10": {"on_each_member's_sign": {"agree": 3, "disagree": 0}, "on_each_pair's_order": {"agree": 2, "disagree": 0, "too_close_to_tell": 1}, "mean_difference": -41.3, "mean_absolute_difference_as_percent_of_the_mean_size": 20.5, "mean_absolute_difference_in_changes_between_members_as_percent_of_their_mean_size": 8.0}, "HSE06 against r²SCAN+rVV10": {"on_each_member's_sign": {"agree": 3, "disagree": 0}, "on_each_pair's_order": {"agree": 3, "disagree": 0}, "mean_difference": -1.6, "mean_absolute_difference_as_percent_of_the_mean_size": 0.8, "mean_absolute_difference_in_changes_between_members_as_percent_of_their_mean_size": 4.2}}}, {"quantity": "the barrier on the lowest free path found, in meV per formula unit", "methods_and_checks": ["DFT, from structures that the learned potential PET-MAD proposed. Each semilocal functional has its own relaxations, and any other method is a single point on those of r²SCAN+rVV10. A film is a bulk cell, strained from its own composition's stress-free wurtzite phase. A barrier is its top over the starting state, so it leaves out the larger climb from any lower structure on the way. On a free path the rows of atoms needn't reverse in step, so its barrier depends on the cell's size. The main method is r²SCAN+rVV10. The other methods have only the saddle that is highest in the main one. Barriers have no measured values. The nearest checks against measurements follow, for r²SCAN+rVV10. The steepest slope of a uniform reversal's energy against its polarisation, in stress-free cells, against alloy films' coercive fields: 4.0 times as large on 9 values (mark 50%). This missed our marks. In clamped AlScN it's 6 times. Films switch by nuclei and moving walls. That slope's relative changes, against those of coercive fields: the changes are 39% off; 12 of 14 go the right way. This met our marks."], "members": [{"member": "n = 0 (Al36Sc12N48)", "r²SCAN+rVV10": 64.4, "r²SCAN": 63.3, "PBEsol": 60.0, "LDA": 61.0, "HSE06": 62.5}, {"member": "n = 4 (Al32Sc12La4N48)", "r²SCAN+rVV10": 50.4, "r²SCAN": 48.3, "PBEsol": 46.7, "LDA": 48.5, "HSE06": 47.6}, {"member": "n = 8 (Al28Sc12La8N48)", "r²SCAN+rVV10": 20.8, "r²SCAN": 17.7, "PBEsol": 23.0, "LDA": 23.5, "HSE06": 17.5}], "agreement": {"margin": 2.0, "all methods": {"on_each_member's_sign": {"agree": 3, "disagree": 0}, "on_each_pair's_order": {"agree": 3, "disagree": 0}}, "r²SCAN against r²SCAN+rVV10": {"on_each_member's_sign": {"agree": 3, "disagree": 0}, "on_each_pair's_order": {"agree": 3, "disagree": 0}, "mean_difference": -2.1, "mean_absolute_difference_as_percent_of_the_mean_size": 4.6, "mean_absolute_difference_in_changes_between_members_as_percent_of_their_mean_size": 4.6}, "PBEsol against r²SCAN+rVV10": {"on_each_member's_sign": {"agree": 3, "disagree": 0}, "on_each_pair's_order": {"agree": 3, "disagree": 0}, "mean_difference": -1.97, "mean_absolute_difference_as_percent_of_the_mean_size": 7.6, "mean_absolute_difference_in_changes_between_members_as_percent_of_their_mean_size": 15.1}, "LDA against r²SCAN+rVV10": {"on_each_member's_sign": {"agree": 3, "disagree": 0}, "on_each_pair's_order": {"agree": 3, "disagree": 0}, "mean_difference": -0.867, "mean_absolute_difference_as_percent_of_the_mean_size": 5.9, "mean_absolute_difference_in_changes_between_members_as_percent_of_their_mean_size": 14.0}, "HSE06 against r²SCAN+rVV10": {"on_each_member's_sign": {"agree": 3, "disagree": 0}, "on_each_pair's_order": {"agree": 3, "disagree": 0}, "mean_difference": -2.67, "mean_absolute_difference_as_percent_of_the_mean_size": 5.9, "mean_absolute_difference_in_changes_between_members_as_percent_of_their_mean_size": 3.2}}}, {"quantity": "the polarisation that reverses by the layered hexagonal structure, in μC/cm²", "methods_and_checks": ["DFT, from structures that the learned potential PET-MAD proposed. Each semilocal functional has its own relaxations, and any other method is a single point on those of r²SCAN+rVV10. A film is a bulk cell, strained from its own composition's stress-free wurtzite phase. The nearest checks against measurements follow, for r²SCAN+rVV10. The polarisation, against the remanent one of AlScN, AlBN, AlYN, AlGdN, GaScN and ZnMgO films: 7% off on 15 values (mark 10%); the changes are 37% off; 6 of 6 go the right way. This met our marks."], "members": [{"member": "n = 0 (Al36Sc12N48)", "r²SCAN+rVV10": 103.9, "r²SCAN": 104.8, "PBEsol": 101.3, "LDA": 101.5}, {"member": "n = 4 (Al32Sc12La4N48)", "r²SCAN+rVV10": 99.1, "r²SCAN": 99.6, "PBEsol": 96.3, "LDA": 96.9}, {"member": "n = 8 (Al28Sc12La8N48)", "r²SCAN+rVV10": 93.2, "r²SCAN": 93.5, "PBEsol": 90.6, "LDA": 91.4}], "agreement": {"margin": 0.3, "all methods": {"on_each_member's_sign": {"agree": 3, "disagree": 0}, "on_each_pair's_order": {"agree": 3, "disagree": 0}}, "r²SCAN against r²SCAN+rVV10": {"on_each_member's_sign": {"agree": 3, "disagree": 0}, "on_each_pair's_order": {"agree": 3, "disagree": 0}, "mean_difference": 0.567, "mean_absolute_difference_as_percent_of_the_mean_size": 0.6, "mean_absolute_difference_in_changes_between_members_as_percent_of_their_mean_size": 5.6}, "PBEsol against r²SCAN+rVV10": {"on_each_member's_sign": {"agree": 3, "disagree": 0}, "on_each_pair's_order": {"agree": 3, "disagree": 0}, "mean_difference": -2.67, "mean_absolute_difference_as_percent_of_the_mean_size": 2.7, "mean_absolute_difference_in_changes_between_members_as_percent_of_their_mean_size": 1.9}, "LDA against r²SCAN+rVV10": {"on_each_member's_sign": {"agree": 3, "disagree": 0}, "on_each_pair's_order": {"agree": 3, "disagree": 0}, "mean_difference": -2.13, "mean_absolute_difference_as_percent_of_the_mean_size": 2.2, "mean_absolute_difference_in_changes_between_members_as_percent_of_their_mean_size": 5.6}}}]}